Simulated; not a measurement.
{"formula": "WCo3", "space_group": "P-6m2", "property": "magnetocrystalline anisotropy and orbital moments", "method": {"name": "r²SCAN with spin–orbit coupling, in the projected form, by second variation, summed by tetrahedra", "program": "dft", "known_error": "On 20 ferromagnetic metals in our tests, given their measured structures and orders, it had the measured easy direction for 16 and the anisotropy constant within a factor of two for 10, but another order can reverse its sign. r²SCAN has no unique form for spins that can tilt. On 60 random magnets with small cells, in the DFT code but with smearing, older PAW data and coarser k-meshes, the spin–orbit part in its multicollinear form, which we trust less, differed from the projected form's by a median of 21%, and had the other sign for 6. In the projected form, second variation came within 10% of self-consistent runs for 56 of the 58 of those that had both."}, "notes": ["With so heavy an element, second variation can be a third off a self-consistent result.", "The anisotropy is for 0 K, and includes the dipolar energy. We haven't tested the orbital moments against measurements.", "The remaining notes are on the crystal's structure and ground state.", "r²SCAN can give a metal moments that are too large, or that the real one lacks, and can choose the wrong order."], "values": {"anisotropy_constant_MJ_per_m3": -8.5, "anisotropy_energy_meV_per_magnetic_atom": -0.87, "easy_plane_at_right_angles_to": "c", "direction_is_clear_of_the_k_point_error": true, "orbital_moments_μB": {"spins along c": {"Co1": 0.108, "Co2": 0.106}, "spins along a": {"Co1": 0.088, "Co2": 0.117}}}, "structure": {"cell": {"a": 2.624, "c": 8.227}, "sites": [["W", "1a", 0, 0, 0], ["Co", "1b", 0, 0, 0.5], ["Co", "2h", "1/3", "2/3", 0.2674]], "relaxed_in": "r²SCAN", "starting_structure": "an ordered model of a disordered alloy, made by putting other elements into a structure from the Materials Project or the Crystallography Open Database and relaxing it with the learned potential PET-OMat"}, "ground_state": {"method": "r²SCAN", "program": "dft", "energy_above_hull_meV_per_atom": 305, "magnetic_order": "antiferromagnetic"}, "notes_on_the_results": {"notes": ["In the calculated order, spins are parallel out to 3.83 Å, and opposed in all of the Co2–Co2 pairs at 4.40 Å and in none of the Co1–Co2 pairs at 4.44 Å. An element's sites are numbered as they come in the structure. The real crystal's pattern can be another.", "Spin–orbit coupling is added to the collinear state by second variation. In r²SCAN the spin moments within atomic spheres are Co1 ±1.99, Co2 ±1.74 μB.", "The spins lie in the plane at right angles to c. Along c they cost 0.87 meV per magnetic atom more, so K = −8.50 MJ/m³, to within about 1.30 from the k-points and how they are summed.", "In meV per magnetic atom, the energy along a less that along c is made of −0.53 from spin–orbit coupling in second variation with smearing, −0.27 from removing the smearing and −0.08 from the dipolar fields between the atoms (without a sample's shape). Half the change in each element's spin–orbit energy is W −0.31, Co −0.12. That splits what two elements cause together equally between them, and would add up to the first part if second order were exact. The shares leave out what removing the smearing adds, so they are at best a rough guide to which element causes the anisotropy.", "Orbital moments are means over a site's atoms, projected on orthogonalised (Löwdin) atomic orbitals, in second variation, and positive where parallel to the atom's spin.", "The dipolar part is summed over the spin density of the run without spin–orbit coupling. It leaves out each atom's field on itself, taking an atom to be all the points that lie nearest to it.", "In its projected form, r²SCAN sees the spin density only along the direction that is being tested, so a tilt of the spins away from that direction has no exchange field.", "The finest k-mesh has 15,876 points. The directions' energies are summed on it by tetrahedra, which have no smearing but converge more slowly with the k-mesh. The density, the spin and orbital moments and the elements' shares have a Gaussian smearing of 0.1 eV. The PAW data and the cutoff, of 561 eV, are the defaults of the DFT code.", "The remaining notes are on the crystal's structure and ground state.", "Another structure of this formula, a measured one (COD 1524836) in space group P6_3/mmc, lies 217 meV per atom below the crystal."]}, "run_times": {"this_property": ["r²SCAN single point (8 atoms, 588 k-points, spin-polarised): 26 s on 4 vCPUs (Intel Xeon).", "NumPy and SciPy, dipolar sum over the spin density: 4 s on 4 vCPUs (Intel Xeon).", "r²SCAN single point with force-theorem magnetic anisotropy, continued from the converged state, 2 runs (8 atoms, 588 k-points, spin-polarised): 3.4 min (4,704-point k-mesh for the non-self-consistent bands) and 7.3 min (15,876-point k-mesh for the non-self-consistent bands) on 4 vCPUs (Intel Xeon).", "Together these used 45 vCPU-minutes."]}}